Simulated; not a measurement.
{"formula": "Sr2Cu2O5", "space_group": "Pbam", "property": "pair of antisites", "of": {"defect": "Cu and Sr on each other's sites", "ends_as": "another defect, in which an exchanged atom lies far from the site that it was given", "charge": 0}, "method": {"name": "r²SCAN supercell, relaxed in a fixed cell", "program": "dft", "known_error": "It wasn't checked against measurement; in seven tests a larger cell changed it by up to 0.34 eV, and may change it by more where the two atoms aren't neighbours or leave their sites."}, "notes": ["Those differ slightly, which adds to the error of any difference between the runs, and can by itself fail a check.", "Two nearby atoms of unlike elements, from among Cu and Sr, were exchanged in a supercell of 108 atoms that repeats every 11.0 Å, and all atoms were relaxed in the fixed cell."], "caution": "Some of these results are doubtful; see the notes after them.", "values": {"energy_to_exchange_two_nearby_atoms_eV": 3.71}, "structure": {"cell": {"a": 5.481, "b": 10.898, "c": 3.695}, "sites": [["Sr", "4g", 0.2168, 0.1348, 0], ["Cu", "4h", 0.2436, 0.3783, 0.5], ["O", "2b", 0, 0, 0.5], ["O", "4g", 0.2022, 0.4027, 0], ["O", "4h", 0.0105, 0.732, 0.5]], "relaxed_in": "r²SCAN", "starting_structure": "a calculated one from the Materials Project"}, "ground_state": {"method": "r²SCAN", "program": "dft", "energy_above_hull_meV_per_atom": 55, "magnetic_order": "none"}, "notes_on_the_results": {"notes": ["The cheapest pair is Cu–Sr (3.36 Å), whose exchange takes 3.71 eV.", "The exchanged Cu ends 1.2 Å from the site that it was given, so the energy is that of what the swap turns into, and not of a plain pair of antisites. The distances that shorten by 0.4 Å or more, to under 3.6 Å, are 1 Cu–Sr from 3.70 to 2.77 Å, 4 Cu–O from 2.62 to 1.84 Å, 1 O–Sr from 2.85 to 2.44 Å, 1 Cu–Sr from 3.76 to 3.25 Å, 2 Cu–Cu from 3.39 to 2.85 Å, 1 Cu–O from 3.88 to 2.37 Å and 12 more, which may include new bonds. Besides, 1 Cu, 1 Sr and 1 O move by 0.8 to 1.5 Å.", "It has a moment of 1.05 μB.", "A learned potential (PET-OMat) gave DFT its first guesses. It also pushed the atoms around this pair to look for other minima, and the lowest that it reached in that way led DFT to a higher form. Also relaxed: Cu–Sr (3.19 Å) from its first guess, 0.05 eV higher; Cu–Sr (3.36 Å) from a pushed guess, 0.06 eV higher; Cu–Sr (3.43 Å) from a pushed guess, 0.07 eV higher; Cu–Sr (3.24 Å) from its first guess, 0.24 eV higher; Cu–Sr (3.43 Å) from its first guess, 0.63 eV higher; Cu–Sr (3.19 Å) from a pushed guess, 0.64 eV higher; Cu–Sr (3.24 Å) from a pushed guess, 0.72 eV higher. Part of that comparison is only on the relaxation's coarser k-points.", "The remaining notes are on the crystal's structure and ground state.", "Learned potentials relaxed some other structures of this formula and put them higher, and DFT didn't calculate them, so one may still be lower.", "By the formula's charges, there are holes on its Cu or its anions, which r²SCAN may spread too far. So the real crystal may have moments or a gap, as most other salts with such holes do in our calculations."]}, "run_times": {"this_property": ["The learned potential PET-OMat, relaxations of a supercell with an antisite pair (108 atoms, 4 defect positions): 91 s on 16 vCPUs (Intel Xeon).", "r²SCAN relaxation in a fixed cell, 17 runs (108 atoms, 3×3×3 k-mesh): from 4.3 min (6 steps) to 15 min (spin-polarised, 9 steps) on 16 vCPUs (AMD EPYC), summing to 2.4 h.", "r²SCAN single point, 9 runs: from 19 s (18 atoms, 864 k-points) to 13 min (108 atoms, 3×3×3 k-mesh, spin-polarised) on 16 vCPUs (AMD EPYC), summing to 79 min.", "r²SCAN single point (18 atoms, 162 k-points): 21 s on 4 vCPUs (AMD EPYC).", "r²SCAN single point, 4 runs (108 atoms, 144 k-points, spin-polarised): 39 to 47 min each on 32 vCPUs (Intel Xeon), summing to 2.7 h.", "r²SCAN single point, 2 runs (108 atoms, 3×3×3 k-mesh, spin-polarised): 30 to 38 min each on 16 vCPUs (AMD EPYC).", "Together these used 165 vCPU-hours.", "Its runs, timed or not, include those on the perfect crystal."]}}